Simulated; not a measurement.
{"fragment": "CFO", "formula": "COF", "face": "Pt(111)", "about": "Part of a network of reactions for the thermal atomic layer deposition of Pt on itself. The slab was cut from the crystal at rev-vdW-DF2's lattice (a = 3.954 Å), and is 6.8 Å thick, with its lowest 50% of atoms held. In rev-vdW-DF2's tests of this slab with Cl, CO and an adatom, a finer k-mesh than the energies' moved an energy of adsorption by up to 0.02 eV (1.5%), a wider cell (where the site was the same) by 0.03 eV (1.7%), and more held layers by 0.04 eV (2.7%), where the percentages are of those energies' mean size.", "method": "Plane-wave PAW DFT. rev-vdW-DF2 made the structures and vibrations, from starts that learned potentials proposed, and r²SCAN+rVV10, optB88-vdW and RPBE are single points on those structures. optB88-vdW is close kin to rev-vdW-DF2, so their agreement shows little, and RPBE has no dispersion, so it binds large fragments too weakly. A star marks what is adsorbed. Each fragment is alone in its cell on a clean face, where a film that grows is crowded and rough. Energies are electronic, with no zero-point energy unless they say so. The slab is Pt76, with its lowest 38 atoms held, in a cell of 1.29 nm² by 22.5 Å, with a dipole correction. Its k-mesh is 2×2 shifted for structures and 3×3 shifted for energies, which are extrapolated from a Gaussian smearing of 0.2 eV. Each energy had a search for lower electronic states. rev-vdW-DF2's also tested for a magnet, and the other methods have spin only where it found one. Free molecules and solids were relaxed in rev-vdW-DF2 too, in cells and meshes of their own, and each method has one cutoff for them and the slab. Atoms count as bonded within 1.22 times the sum of their covalent radii plus 0.1 Å, and hollows of different stacking aren't told apart. Wavenumbers are with the slab held still, so by the reduced mass the stretch of a bond to one of its atoms is too low, by up to about half where that atom is much the lighter.", "search": "The learned potential PET-MAD relaxed 112 starts, which were made by docking it at random sites. It then tried 64 changes to the lowest. Another learned potential relaxed 144 more starts. DFT relaxed 5 of the proposed structures.", "known_errors": ["Against 9 binding energies of H, O and small molecules on Ru, Rh and Ir, derived from measurements, the mean absolute error was 0.33 eV (29% of the mean size) in rev-vdW-DF2, 0.49 (43%) in r²SCAN+rVV10, 0.33 (29%) in optB88-vdW and 0.29 (25%) in RPBE. In rev-vdW-DF2, all of them were too strong. RPBE's error is mostly that of NH₃ and two alkanes, which it binds too weakly or not at all. In rev-vdW-DF2, 7 differences between them of over 0.2 eV (0.61 on average) were 25% off, and 100% had the right sign. So rev-vdW-DF2 missed our pass mark (0.2 eV and 25%, with differences under 50% off and 85% right in sign). Trends between faces are barely tested. No measured case had a halogen, a precursor or a large ligand, or was on Mo or a compound.", "A random 75 early fragments were searched again, about three times as hard and from another seed. In rev-vdW-DF2 that found a state over 0.1 eV lower (3% of a mean formation energy) in 6 of them, by at most 0.8 eV. The larger ones among them had had about 50 to 65 starts on PET-MAD, where later ones have 112."], "first_starts_that_became_something_else_on_PET-MAD": {"CO* + F*": 5}, "formation_energy_eV": {"reaction": "H2O(g) + CH4(g) + HF(g) → CFO* + 3.5 H2(g)", "rev-vdW-DF2": 1.78, "r²SCAN+rVV10": 1.85, "optB88-vdW": 1.67, "RPBE": 2.38, "range": "0.71 eV, 37% of their mean size (0.18 eV without RPBE)", "signs": "agree"}, "in_rev-vdW-DF2": {"bonded": "C to 1 Pt", "bonds_to_the_slab_Å": {"C2–Pt(s)": [1.98]}, "own_bonds_Å": {"O1–C2": 1.19, "C2–F3": 1.37}, "bader_charge_e": -0.2, "bader_charges_e": {"O1": -1.09, "C2": 1.49, "F3": -0.6}, "work_function_eV": {"clean": 5.95, "with_it": 6.27}, "d_band_centre_of_the_bonded_atoms_when_clean_eV": -2.18, "largest_move_of_a_slab_atom_Å": 0.19, "wavenumbers_cm-1": "25 47 53 258 301 545 670 921 1735", "poses_and_their_eV_above_it_on_the_structures_mesh": [["C to 1 Pt", 0.0], ["O to 1 Pt; C to 1 Pt", 0.05], ["O to 1 Pt; C to 2 Pt", 0.16]], "structure_Å": "O1 0.00 0.00 2.81; C2 -0.81 -0.59 2.16; F3 -1.79 -1.32 2.79; Pt(s) -0.94 -0.67 0.19"}, "run_times": ["a search for a fragment's poses with the learned potential PET-MAD (79 atoms): 586 s on 16 vCPUs (Intel Xeon).", "relaxations with a learned potential, and not DFT (79 atoms): 15 s on one shared H100.", "rev-vdW-DF2 relaxation of a slab, 6 runs (76 to 79 atoms): 69 to 459 s each on 16 vCPUs (AMD EPYC, Intel Xeon).", "rev-vdW-DF2 single point on a slab, with a search for lower electronic states, 4 runs (76 to 79 atoms): 46 to 545 s each on 16 vCPUs (AMD EPYC, Intel Xeon).", "r²SCAN+rVV10 single point on a slab, with a search for lower electronic states, 2 runs (76 to 79 atoms): 208 to 252 s each on 16 vCPUs (AMD EPYC).", "optB88-vdW single point on a slab, with a search for lower electronic states, 2 runs (76 to 79 atoms): 71 to 112 s each on 16 vCPUs (AMD EPYC).", "RPBE single point on a slab, with a search for lower electronic states, 2 runs (76 to 79 atoms): 77 to 78 s each on 16 vCPUs (AMD EPYC).", "rev-vdW-DF2 force constants of an adsorbate by finite differences in the DFT code (79 atoms): 987 s on 16 vCPUs (Intel Xeon)."]}